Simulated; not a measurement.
{"subject": "A step of wet etching: the Ge–O bond of Ge(GeH₃)(OH)₂–OGeH₃, attacked in water by H₃PO₄, with 3 further water molecules", "context": "The cluster is a free molecule that stands for one site of germanium's native oxide, with no lattice to hold it. The etchant is met in hot phosphoric acid. Clusters and etchants are crossed systematically, so this needn't be a workable etch, and one step's rate isn't a film's etch rate.", "cluster_smiles": "[OH][Ge:1]([OH])([GeH3])[O:2][GeH3]", "etchant_smiles": "[OH:3]P(O)(O)=O", "numbered_atoms": "1 is the centre, 2 leaves it, and 3 or an atom like it attacks. Protons on N, O, S and halogens are free to move, so the names are of the starting forms.", "total_charge": 0, "method": {"search": "A learned potential (OrbMol-v2), with a correction for the solvent that we fitted to DFT, searched at random for the complexes, intermediates and saddles, with protons passing directly or by way of the other molecules. It kept only paths on which the named etchant breaks the named bond, though a water may bind the centre too, and which leave the cluster's other bonds whole. So an attack by another of the molecules, on another bond or on a capping group may be faster. Most of that search ran on a quicker network that we taught to copy the potential, which then refined the lowest. All structures are closed shells, so no path by way of radicals, or of the solid's own electrons and holes, was searched.", "structures_and_vibrations": "B3LYP-D4 in PySCF, in a C-PCM continuum of water with SMD's radii (but at least 2 Å for metals), then converged the lowest candidates, followed each saddle downhill to both its ends by relaxations in short steps, and gave the vibrations, by differences of its forces. Its basis is def2-SVP on H to F, and def2-TZVP on heavier atoms without the main groups' f functions, with diffuse functions on N, chalcogens and halogens. Every structure, vibration and energy here is from DFT or beyond. ", "energies": "Final energies are single points by PySCF, in the def2-TZVPD basis with density fitting, in SMD's continuum of water at 25 °C, with SMD18's radii for Br and I and at least 2 Å for each metal. Elements past Kr have def2's scalar-relativistic core potentials, and there is no other relativity, no spin–orbit coupling and no counterpoise correction. The second continuum is C-PCM, with 1.2 times the van der Waals radii (1.32 Å for H, and at least 2.4 Å for metals) and no surface tensions. The values in a vacuum are on the same structures. There most ions with two or more negative charges don't bind their last electrons, which only the basis holds in. CCSD(T) is a composite estimate of its basis limit in a vacuum, with ωB97M-V's solvation energy added: Hartree–Fock in quadruple zeta, MP2's correlation extrapolated from triple and quadruple zeta (both by PySCF), and Psi4's DLPNO-CCSD(T) less its local MP2 in triple zeta, with its normal cut-offs, but for a tight one on pairs and looser ones on triples. The bases are jun-cc-pV(n+d)Z for H, B to F and Al to Cl, cc-pwCVnZ for the d block, and aug-cc-pwCVnZ less its highest diffuse shell for the heavier p block, with core potentials from Cu on. The d block's outer cores and the heavier p block's d shells are correlated, and other cores are frozen. On 14 small reactions of ours, the local approximation was 0.014 eV (0.6% of their mean size) from canonical CCSD(T) on average, and at most 0.04 eV (3%), and bound every complex a little too weakly.", "charges_and_bond_orders": "Charges, Wiberg's bond orders (both in intrinsic atomic orbitals) and frontier levels are ωB97M-V's in SMD. Atoms are numbered by their lines in that point's own structure, and angles are in degrees.", "free_energies": "A free energy adds to each method's energy the zero-point and thermal terms of a rigid rotor and harmonic oscillator, with Grimme's free-rotor entropy for soft modes, at 1 mol/L. Each state is the lowest arrangement that was found for it, with no symmetry number or entropy of conformers, so values are for one bond. Changes of conformer and of hydrogen bonds, the moves of protons away from an intermediate's centre or within the reactants' and products' complexes, and a metal's uptake of water are all taken to be fast.", "barriers_and_rates": "The barrier is the largest rise in free energy along the path, from the separate reactants, their complex, or any intermediate that is reached before that rise's top. B3LYP-D4, with estimated thermal terms, judges which minima off the path are so reached. But where such a minimum seemed deep enough to raise the barrier, and its way in lay within about 30 kJ/mol of that top, ωB97M-V at 25 °C settles it for all methods. Every method's barrier is along the path that is lowest by ωB97M-V, which needn't be its own lowest. Rates are Eyring's, with no tunnelling or recrossing. The continuum is that of pure water at 25 °C at every temperature, which is a rough stand-in for a hot or concentrated bath, and its own entropy is counted in the energy. Bringing molecules together costs a gas's entropy here, so a barrier from the separate reactants probably grows too fast with temperature, by roughly 15 kJ/mol in 100 K, and these rates give no reliable activation energy."}, "known_errors": "These calculations missed their check against measurements, in every method. On 31 measured rates of molecules in water, ωB97M-V's barriers are 13 kJ/mol (17%) off on average, which is over a hundredfold in rate. It orders 49 of 53 clearly different pairs of molecules' rates rightly, but its differences are about as far off as the measured ones are large. Against 19 etch rates of Si, Ge and their compounds, each taken as one site's barrier, it's 27 kJ/mol (30%) off, and orders only 16 of 21 clear pairs rightly, so it doesn't predict selectivities. Its 22 activation energies are 30 kJ/mol (51%) too low on average. No molecule tested an oxidation, fluoride's attack on Si, or any bond of Si or Ge but Si–O, and nothing tested HfO₂, ZrO₂, a low-k film or any III–V compound but AlN. In our own tests, three new searches in place of the one, with an earlier and less thorough way of following them up, moved 102 barriers by 4 kJ/mol (6%) on average, 13 of them by over 10, and by at most 26. Converging and vibrating the structures again in a triple-zeta basis on every atom moved 21 smaller cases' barriers by 1.2 kJ/mol (1.4%) on average, and by at most 4. The forces leave out the grid's response. Adding it, on a finer grid, moved 34 structures' free energies by 0.3 kJ/mol on average (0.4% of a typical barrier), and by at most 3.", "separate_reactants": {"about": "The zero of every level is the cluster alone at 1 mol/L, and the etchant together with its waters at 1 mol/L, each in the continuum.", "cluster": {"centre": "Ge2", "centre's_charge": 1.36, "centre's_neighbours": [{"atoms": "Ge2–O5", "group": "O(Ge), which leaves", "length_ang": 1.791, "bond_order": 0.76, "charge": -0.95, "hydrogen_bonds_accepted": 0}, {"atoms": "Ge2–O1", "group": "OH", "length_ang": 1.803, "bond_order": 0.75, "charge": -0.88, "hydrogen_bonds_accepted": 0, "angle_from_the_leaving_atom": 104}, {"atoms": "Ge2–O3", "group": "OH", "length_ang": 1.807, "bond_order": 0.74, "charge": -0.89, "hydrogen_bonds_accepted": 0, "angle_from_the_leaving_atom": 107}, {"atoms": "Ge2–Ge4", "group": "GeH₃", "length_ang": 2.442, "bond_order": 0.89, "charge": 0.25, "angle_from_the_leaving_atom": 115}], "highest_filled_eV": -9.857, "lowest_empty_eV": 0.754}, "etchant_with_its_waters": {"molecules": "H₃PO₄ + 3 H₂O", "highest_filled_eV": -11.023, "imaginary_modes_counted_as_real_per_cm": ["14i"]}}, "mechanism": "associative: the centre takes a new group, and the bond breaks afterwards", "lowest_path_found": [{"point": "the reactants' complex", "molecules": "Ge₃H₈O₃ + H₃PO₄ + 3 H₂O", "free_energy_at_25_C_kJ_per_mol": {"ωB97M-V": 6.8, "PBE0-D3(BJ)": -1.2, "r²SCAN-D4": -1.5, "LC-ωPBE-D3(BJ)": 4.5, "ωB97M-V in C-PCM": 0.2}, "energy_without_thermal_terms_by_ωB97M-V_kJ_per_mol": -61.3, "centre": "Ge2", "centre's_charge": 1.33, "centre's_neighbours": [{"atoms": "Ge2–O5", "group": "O(Ge), which leaves", "length_ang": 1.813, "bond_order": 0.71, "charge": -0.9, "hydrogen_bonds_accepted": 1}, {"atoms": "Ge2–O1", "group": "OH", "length_ang": 1.787, "bond_order": 0.8, "charge": -0.89, "hydrogen_bonds_accepted": 0, "angle_from_the_leaving_atom": 106}, {"atoms": "Ge2–O3", "group": "OH", "length_ang": 1.816, "bond_order": 0.71, "charge": -0.84, "hydrogen_bonds_accepted": 1, "angle_from_the_leaving_atom": 102}, {"atoms": "Ge2–Ge4", "group": "GeH₃", "length_ang": 2.436, "bond_order": 0.91, "charge": 0.3, "angle_from_the_leaving_atom": 115}]}, {"point": "saddle 1", "what": "Between the two ends of its descents, Ge2–O11 forms and H27 moves from O12 to O5.", "unstable_mode_per_cm": "560i", "that_mode_mostly_changes": ["O5–H27", "O12–H27"], "free_energy_at_25_C_kJ_per_mol": {"ωB97M-V": 47.7, "PBE0-D3(BJ)": 44.6, "r²SCAN-D4": 39.6, "LC-ωPBE-D3(BJ)": 46.7, "ωB97M-V in C-PCM": 58.5}, "energy_without_thermal_terms_by_ωB97M-V_kJ_per_mol": -20.3, "centre": "Ge2", "centre's_charge": 1.33, "centre's_neighbours": [{"atoms": "Ge2–O5", "group": "O(Ge), which leaves", "length_ang": 1.844, "bond_order": 0.64, "charge": -0.83, "hydrogen_bonds_accepted": 1}, {"atoms": "Ge2–O1", "group": "OH", "length_ang": 1.791, "bond_order": 0.79, "charge": -0.88, "hydrogen_bonds_accepted": 0, "angle_from_the_leaving_atom": 100}, {"atoms": "Ge2–O3", "group": "OH", "length_ang": 1.806, "bond_order": 0.74, "charge": -0.85, "hydrogen_bonds_accepted": 1, "angle_from_the_leaving_atom": 102}, {"atoms": "Ge2–Ge4", "group": "GeH₃", "length_ang": 2.438, "bond_order": 0.9, "charge": 0.29, "angle_from_the_leaving_atom": 110}, {"atoms": "Ge2–O11", "group": "O(P)", "length_ang": 3.017, "bond_order": 0.05, "charge": -1.08, "hydrogen_bonds_accepted": 1, "angle_from_the_leaving_atom": 164}], "other_changing_bonds": [{"atoms": "O5–H27", "length_ang": 1.216, "bond_order": 0.41}, {"atoms": "O12–H27", "length_ang": 1.199, "bond_order": 0.42}]}, {"point": "intermediate 1", "what": "an adduct", "molecules": "Ge₃H₁₁PO₇ + 3 H₂O", "free_energy_at_25_C_kJ_per_mol": {"ωB97M-V": 26.6, "PBE0-D3(BJ)": 29.2, "r²SCAN-D4": 26.9, "LC-ωPBE-D3(BJ)": 30.2, "ωB97M-V in C-PCM": 26.8}, "energy_without_thermal_terms_by_ωB97M-V_kJ_per_mol": -50.6, "centre": "Ge2", "centre's_charge": 1.31, "centre's_neighbours": [{"atoms": "Ge2–O5", "group": "OH(Ge), which leaves", "length_ang": 2.098, "bond_order": 0.35, "charge": -0.8, "hydrogen_bonds_accepted": 0}, {"atoms": "Ge2–O1", "group": "OH", "length_ang": 1.822, "bond_order": 0.7, "charge": -0.84, "hydrogen_bonds_accepted": 1, "angle_from_the_leaving_atom": 90}, {"atoms": "Ge2–O3", "group": "OH", "length_ang": 1.801, "bond_order": 0.76, "charge": -0.86, "hydrogen_bonds_accepted": 0, "angle_from_the_leaving_atom": 83}, {"atoms": "Ge2–Ge4", "group": "GeH₃", "length_ang": 2.436, "bond_order": 0.9, "charge": 0.28, "angle_from_the_leaving_atom": 90}, {"atoms": "Ge2–O10", "group": "O(P)", "length_ang": 1.997, "bond_order": 0.45, "charge": -0.99, "hydrogen_bonds_accepted": 0, "angle_from_the_leaving_atom": 172}]}, {"point": "held point 1", "what": "No lower saddle was found for this part, in which Ge2–O5 breaks. In its place this is the structure relaxed with Ge2–O5 held apart, from which DFT falls to the bonded side when it's let go.", "force_left_on_that_bond_eV_per_ang": 0.06, "free_energy_at_25_C_kJ_per_mol": {"ωB97M-V": 27.3, "PBE0-D3(BJ)": 26.5, "r²SCAN-D4": 27.0, "LC-ωPBE-D3(BJ)": 28.3, "ωB97M-V in C-PCM": 23.7}, "energy_without_thermal_terms_by_ωB97M-V_kJ_per_mol": -44.9, "centre": "Ge2", "centre's_charge": 1.33, "centre's_neighbours": [{"atoms": "Ge2–O5", "group": "OH(Ge), which leaves", "length_ang": 3.458, "bond_order": 0, "charge": -0.9, "hydrogen_bonds_accepted": 0}, {"atoms": "Ge2–O1", "group": "OH", "length_ang": 1.784, "bond_order": 0.81, "charge": -0.85, "hydrogen_bonds_accepted": 0, "angle_from_the_leaving_atom": 75}, {"atoms": "Ge2–O3", "group": "OH", "length_ang": 1.82, "bond_order": 0.72, "charge": -0.84, "hydrogen_bonds_accepted": 1, "angle_from_the_leaving_atom": 169}, {"atoms": "Ge2–Ge4", "group": "GeH₃", "length_ang": 2.435, "bond_order": 0.92, "charge": 0.33, "angle_from_the_leaving_atom": 69}, {"atoms": "Ge2–O9", "group": "O(P)", "length_ang": 1.85, "bond_order": 0.62, "charge": -0.95, "hydrogen_bonds_accepted": 0, "angle_from_the_leaving_atom": 72}]}, {"point": "the products' complex", "molecules": "Ge₂H₇PO₆ + GeH₄O + 3 H₂O", "free_energy_at_25_C_kJ_per_mol": {"ωB97M-V": 15.6, "PBE0-D3(BJ)": 10.3, "r²SCAN-D4": 11.2, "LC-ωPBE-D3(BJ)": 15.0, "ωB97M-V in C-PCM": 18.7}, "energy_without_thermal_terms_by_ωB97M-V_kJ_per_mol": -57.1, "centre": "Ge2", "centre's_charge": 1.35, "centre's_neighbours": [{"atoms": "Ge2–O5", "group": "OH(Ge), which leaves", "length_ang": 3.572, "bond_order": 0, "charge": -0.86, "hydrogen_bonds_accepted": 1}, {"atoms": "Ge2–O1", "group": "OH", "length_ang": 1.78, "bond_order": 0.81, "charge": -0.89, "hydrogen_bonds_accepted": 0}, {"atoms": "Ge2–O3", "group": "OH", "length_ang": 1.816, "bond_order": 0.72, "charge": -0.81, "hydrogen_bonds_accepted": 2}, {"atoms": "Ge2–Ge4", "group": "GeH₃", "length_ang": 2.439, "bond_order": 0.91, "charge": 0.31}, {"atoms": "Ge2–O11", "group": "O(P)", "length_ang": 1.836, "bond_order": 0.64, "charge": -0.94, "hydrogen_bonds_accepted": 0}]}], "barrier": {"at_25_C_kJ_per_mol": {"ωB97M-V": 47.7, "PBE0-D3(BJ)": 45.8, "r²SCAN-D4": 41.1, "LC-ωPBE-D3(BJ)": 46.7, "ωB97M-V in C-PCM": 58.5}, "range_over_the_methods_kJ_per_mol": 17.4, "that_range_as_percent_of_ωB97M-V's_barrier": 36, "by_ωB97M-V_it_runs": "from the separate reactants to saddle 1", "its_parts_by_ωB97M-V_kJ_per_mol": {"energy_in_a_vacuum": -66.6, "the_continuum": 46.2, "zero_point_energy": 4.5, "thermal_enthalpy": -4.4, "minus_T_times_entropy": 67.9}, "the_same_rise_by_the_structures'_B3LYP-D4_kJ_per_mol": 33.8}, "rates": [{"celsius": 25, "barrier_by_ωB97M-V_kJ_per_mol": 47.7, "log10_of_the_rate_per_second_with_1_mol_per_L_of_etchant": {"ωB97M-V": 4.4, "PBE0-D3(BJ)": 4.8, "r²SCAN-D4": 5.6, "LC-ωPBE-D3(BJ)": 4.6, "ωB97M-V in C-PCM": 2.5}, "log10_of_the_dilute_rate_constant_from_the_separate_reactants_by_ωB97M-V_L_per_mol_s": 4.4}, {"celsius": 80, "barrier_by_ωB97M-V_kJ_per_mol": 60.4, "log10_of_the_rate_per_second_with_1_mol_per_L_of_etchant": {"ωB97M-V": 3.9, "PBE0-D3(BJ)": 4.4, "r²SCAN-D4": 5.1, "LC-ωPBE-D3(BJ)": 4.1, "ωB97M-V in C-PCM": 2.3}}, {"celsius": 160, "barrier_by_ωB97M-V_kJ_per_mol": 78.9, "log10_of_the_rate_per_second_with_1_mol_per_L_of_etchant": {"ωB97M-V": 3.4, "PBE0-D3(BJ)": 3.8, "r²SCAN-D4": 4.4, "LC-ωPBE-D3(BJ)": 3.6, "ωB97M-V in C-PCM": 2.1}}], "net_reaction": {"about": "That bond's reaction with the neutral reagent, between separate molecules in the continuum with no explicit water, each at 1 mol/L but for water, which is pure. Against eight measured equilibria, ωB97M-V's net reactions are 28 kJ/mol (109%) too favourable for the four in which HF replaces a borate's OH, and 6 (47%) off on average for the rest.", "smiles": "O=P(O)(O)O + [OH][Ge]([OH])([GeH3])[O][GeH3] >> O=P(O)(O)[O][Ge]([OH])([OH])[GeH3] + [OH][GeH3]", "free_energy_at_25_C_kJ_per_mol": {"ωB97M-V": -12.7, "PBE0-D3(BJ)": -12.4, "r²SCAN-D4": -10.4, "LC-ωPBE-D3(BJ)": -11.0, "CCSD(T)": -9.8, "ωB97M-V in C-PCM": -7.2}, "energy_without_thermal_terms_by_ωB97M-V_kJ_per_mol": -19.9}, "other_saddles_or_held_points": {"about": "These are the structures' own B3LYP-D4 energies, with no thermal terms, above the reactants' complex. None is on the paths above.", "list": [{"between": ["the products' complex", "an adduct"], "is_a_saddle": true, "energy_kJ_per_mol": 28.9, "changing_bonds_ang": ["Ge–O 2.47", "O–H 1.19", "O–H 1.23"]}, {"between": ["intermediate 1", "an adduct"], "is_a_saddle": true, "energy_kJ_per_mol": 29.1, "changing_bonds_ang": ["O–H 1.24", "O–H 1.18"]}, {"between": ["an adduct", "a side reaction's product"], "is_a_saddle": true, "energy_kJ_per_mol": 37.6, "changing_bonds_ang": ["Ge–O 2.69", "O–H 1.16", "O–H 1.47", "O–H 1.04", "O–H 1.26"]}, {"between": ["the reactants' complex", "an adduct"], "is_a_saddle": false, "energy_kJ_per_mol": 42.4, "changing_bonds_ang": ["Ge–O 3.46"]}, {"between": ["the reactants' complex", "an adduct"], "is_a_saddle": true, "energy_kJ_per_mol": 57.0, "changing_bonds_ang": ["Ge–O 2.46"]}, {"between": ["intermediate 1", "an adduct"], "is_a_saddle": true, "energy_kJ_per_mol": 58.1, "changing_bonds_ang": ["O–H 1.54", "O–H 1.31", "O–H 1.04", "O–H 1.12"]}]}, "starts_in_the_search": 9778, "series": ["Ge–OGeH₃, with GeH₃ or OH on the centre, in which what changes is the number of OH groups on the centre", "Ge(GeH₃)(OH)₂–OGeH₃ with each etchant"], "structures_ang": {"the separate cluster": ["O -1.070 2.349 0.867", "Ge -0.307 0.720 0.735", "O -0.500 0.260 2.472", "Ge 1.981 0.668 -0.117", "O -1.492 -0.248 -0.196", "Ge -1.241 -1.731 -1.219", "H -1.032 2.835 0.029", "H -0.035 -0.566 2.680", "H 2.518 -0.761 0.043", "H 2.806 1.661 0.714", "H 1.949 1.080 -1.596", "H -1.263 -2.951 -0.283", "H 0.112 -1.588 -1.937", "H -2.427 -1.726 -2.193"], "the reactants' complex": ["O -0.885 -0.436 -1.920", "Ge -0.413 -1.863 -0.953", "O -1.928 -2.195 -0.009", "Ge 0.437 -3.736 -2.260", "O 0.710 -1.247 0.331", "Ge 2.533 -1.036 0.234", "O -0.390 0.468 1.882", "P -1.057 1.707 1.182", "O -2.584 1.678 1.514", "O -0.595 2.977 1.970", "O -0.751 1.747 -0.283", "O 1.822 2.459 -0.915", "O -3.818 -0.351 0.553", "O 1.898 3.515 1.587", "H -0.879 0.376 -1.354", "H -1.865 -2.966 0.577", "H 0.545 -4.935 -1.309", "H 1.811 -3.329 -2.807", "H -0.564 -4.003 -3.391", "H 2.878 -0.727 -1.229", "H 2.814 0.132 1.185", "H 3.144 -2.361 0.713", "H 0.047 -0.218 1.261", "H -3.095 0.877 1.117", "H 0.399 3.202 1.866", "H 0.880 2.188 -0.791", "H 1.804 3.132 -1.612", "H -4.249 -0.145 -0.291", "H -3.134 -1.039 0.338", "H 2.005 3.155 0.667", "H 2.478 2.975 2.147"], "saddle 1": ["O 1.463 1.360 1.595", "Ge 0.819 0.403 0.225", "O -0.260 -0.821 0.999", "Ge 0.053 1.585 -1.765", "O 2.304 -0.615 -0.177", "Ge 3.983 -0.638 0.619", "O -3.223 1.211 0.662", "P -2.322 1.681 1.769", "O -3.248 2.546 2.759", "O -1.913 0.449 2.721", "O -1.082 2.438 1.385", "O 1.720 -2.327 -1.774", "O -0.730 -1.857 -2.513", "O -2.500 -1.090 -0.537", "H 0.723 1.955 1.847", "H -1.020 -1.066 0.412", "H 0.436 3.056 -1.560", "H 0.801 0.984 -2.964", "H -1.460 1.405 -1.897", "H 3.754 -1.019 2.084", "H 4.544 0.774 0.432", "H 4.709 -1.712 -0.195", "H -2.827 -0.234 -0.144", "H -2.755 2.992 3.468", "H -1.247 -0.124 2.255", "H 1.732 -3.200 -1.348", "H 2.046 -1.498 -0.971", "H 0.755 -2.145 -2.044", "H -0.754 -1.207 -3.232", "H -1.363 -1.521 -1.835", "H -3.141 -1.768 -0.276"], "intermediate 1": ["O -0.119 0.758 1.261", "Ge 0.145 -0.970 0.750", "O 0.708 -1.941 2.158", "Ge 0.037 -1.796 -1.540", "O 2.192 -0.574 0.516", "Ge 3.415 -0.397 1.897", "O -3.536 -0.425 -0.257", "P -3.043 -0.626 1.243", "O -2.661 0.821 1.780", "O -1.736 -1.443 1.227", "O -4.155 -1.228 2.020", "O -2.095 1.100 -1.953", "O 2.578 1.162 -1.433", "O 0.167 2.337 -0.956", "H 0.087 1.392 0.530", "H -0.061 -2.294 2.633", "H -1.372 -2.343 -1.801", "H 0.359 -0.638 -2.496", "H 1.092 -2.906 -1.673", "H 2.706 0.353 3.029", "H 4.559 0.407 1.267", "H 3.813 -1.827 2.268", "H -2.946 0.115 -0.854", "H 2.578 0.722 -2.297", "H 0.056 3.299 -0.919", "H -2.730 1.726 -2.338", "H -1.800 0.554 -2.701", "H 1.713 1.638 -1.385", "H -1.672 0.978 1.641", "H -0.651 1.979 -1.377", "H 2.373 0.067 -0.239"], "held point 1": ["O -2.079 -2.366 -0.014", "Ge -1.535 -1.080 1.096", "O -3.046 -0.362 1.815", "Ge 0.288 -1.672 2.599", "O 1.283 -1.976 -0.697", "Ge 0.590 -2.270 -2.351", "O -2.921 2.005 0.543", "P -1.395 1.839 0.159", "O -1.144 0.308 -0.062", "O -0.635 2.260 1.463", "O -1.056 2.631 -1.049", "O 0.880 1.617 -2.691", "O 2.412 0.570 -0.733", "O 1.912 2.094 1.430", "H -2.782 -2.068 -0.614", "H -3.059 -0.396 2.785", "H 1.450 -0.742 2.249", "H 0.607 -3.148 2.349", "H -0.243 -1.427 4.017", "H 1.736 -2.168 -3.377", "H 0.019 -3.691 -2.271", "H -0.497 -1.222 -2.647", "H -3.219 1.256 1.127", "H 1.903 0.963 -1.494", "H 0.394 2.205 1.437", "H 0.480 0.870 -3.163", "H 0.146 1.992 -2.144", "H 3.338 0.551 -1.020", "H 1.706 -1.088 -0.656", "H 2.313 2.965 1.283", "H 2.156 1.551 0.632"], "the products' complex": ["O -1.645 1.142 -1.115", "Ge -1.192 0.191 0.319", "O -1.650 -1.511 -0.118", "Ge -1.786 0.938 2.564", "O -0.092 3.329 -0.985", "Ge -0.313 4.311 0.540", "O 1.291 -0.230 -2.202", "P 1.760 0.291 -0.796", "O 2.125 1.730 -0.878", "O 2.988 -0.560 -0.320", "O 0.628 -0.039 0.235", "O 2.512 -3.061 0.017", "O 0.073 -3.317 1.160", "O -0.166 -2.364 -2.264", "H -1.156 2.013 -1.114", "H -2.591 -1.713 0.010", "H -3.133 1.661 2.459", "H -0.661 1.871 3.020", "H -1.876 -0.324 3.431", "H 0.788 3.894 1.525", "H -1.720 3.963 1.048", "H -0.203 5.790 0.134", "H 0.745 -1.092 -2.232", "H 0.760 2.826 -0.967", "H 2.802 -1.562 -0.192", "H 2.482 -3.506 -0.844", "H 1.603 -3.177 0.406", "H -0.585 -2.732 0.721", "H -0.291 -4.212 1.084", "H -0.677 -2.399 -3.088", "H -0.821 -2.154 -1.557"]}, "run_times": ["search by a learned potential (OrbMol-v2) plus a model of solvation (31 atoms): 622 s on 32 vCPUs (AMD EPYC).", "convergence of saddles, with the descents to their ends, by B3LYP-D4 in C-PCM water, in PySCF, 9 runs (31 atoms): 548 to 2,616 s each on 16 vCPUs (AMD EPYC, Intel Xeon).", "relaxation of the lowest candidates by B3LYP-D4 in C-PCM water, in PySCF, 4 runs (31 atoms): 439 to 860 s each on 16 vCPUs (AMD EPYC, Intel Xeon).", "vibrations by B3LYP-D4 in C-PCM water, in PySCF, 6 runs (31 atoms): 1,184 to 2,072 s each on 32 vCPUs (AMD EPYC, Intel Xeon).", "def2-TZVPD single points in PySCF, in four functionals in SMD water, and in ωB97M-V also in C-PCM and a vacuum, 11 runs (31 atoms): 1,059 to 1,593 s each on 8 vCPUs (AMD EPYC, Intel Xeon).", "search by a learned potential (OrbMol-v2) plus a model of solvation, 3 runs (14 to 17 atoms): 93 to 428 s each on 16 vCPUs (Intel Xeon).", "relaxation of the lowest candidates by B3LYP-D4 in C-PCM water, in PySCF, 2 runs (14 to 16 atoms): 228 to 270 s each on 8 vCPUs (AMD EPYC).", "vibrations by B3LYP-D4 in C-PCM water, in PySCF, 3 runs (14 to 17 atoms): 212 to 391 s each on 16 vCPUs (AMD EPYC).", "relaxation of the lowest candidates by B3LYP-D4 in C-PCM water, in PySCF, 3 runs (6 to 17 atoms): 22 to 276 s each on 4 vCPUs (AMD EPYC).", "search by a learned potential (OrbMol-v2) plus a model of solvation, 2 runs (6 to 8 atoms): 14 to 161 s each on 4 vCPUs (AMD EPYC).", "vibrations by B3LYP-D4 in C-PCM water, in PySCF, 2 runs (6 to 8 atoms): 29 to 79 s each on 4 vCPUs (AMD EPYC).", "def2-TZVPD single points in PySCF, in four functionals in SMD water, and in ωB97M-V also in C-PCM and a vacuum, 5 runs (6 to 17 atoms): 35 to 370 s each on 4 vCPUs (AMD EPYC)."]}